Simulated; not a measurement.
{"formula": "Cr5NiRh6", "space_group": "Immm", "property": "plasma frequency and Fermi velocity", "method": {"name": "r²SCAN", "program": "The DFT code and BoltzTraP2 26.3.1", "known_error": "In our tests on 28 metals, its plasma frequencies missed the measured ones by 13% in the median and were mostly too high, most of all in the magnets Fe and FeSn, at 1.7 and 2.6 times the measured."}, "notes": ["BoltzTraP2 interpolated the bands from 15096 irreducible k-points. The sums over the Fermi surface are at 300 K, without spin–orbit coupling. The plasma frequency is Drude's, unscreened. All electrons are taken to have one mean free path λ, which isn't calculated. Correlations that make electrons heavier are left out.", "These are the figures of the magnetic order that is given, and can change much with that order.", "The remaining notes are on the crystal's structure and ground state.", "r²SCAN puts the magnetic metals Cr, Fe and Co too low in energy beside many of their compounds, so one that has been made can seem unstable, most of all where that element is among its competing phases.", "r²SCAN can give a metal moments that are too large, or that the real one lacks, and can choose the wrong order.", "r²SCAN's large moments on Cr made several metals' volumes over 5% too large in our tests."], "values": {"plasma_frequency_eV": 3.26, "rms_fermi_velocity_1e5_m_per_s": 2.72, "resistivity_times_mean_free_path_1e-16_ohm_m2": 13.9, "lowest_plasma_frequency_eV": 2.91, "highest_plasma_frequency_eV": 3.72, "resistivity_times_mean_free_path_along_best_axis_1e-16_ohm_m2": 10.9, "resistivity_times_mean_free_path_along_worst_axis_1e-16_ohm_m2": 17.9}, "structure": {"cell": {"a": 3.82, "b": 7.3, "c": 11.444}, "sites": [["Cr", "2a", 0, 0, 0], ["Cr", "4i", 0, 0, 0.3332], ["Cr", "4j", 0.5, 0, 0.1628], ["Ni", "2d", 0.5, 0, 0.5], ["Rh", "4h", 0, 0.2426, 0.5], ["Rh", "8l", 0, 0.2546, 0.1653]], "relaxed_in": "r²SCAN", "starting_structure": "a calculated one from the Alexandria database"}, "ground_state": {"method": "r²SCAN", "program": "dft", "energy_above_hull_meV_per_atom": 15, "magnetic_order": "antiferromagnetic"}, "notes_on_the_results": {"notes": ["The plasma frequency is 3.72 eV along a, 3.11 along b and 2.91 along c, with a root mean square of 3.26. On their own k-mesh, these sums have 0.73 states per eV and atom at the Fermi level.", "The resistivity times λ is 10.9 × 10⁻¹⁶ Ω m² along a, 14.6 along b and 17.9 along c, with a harmonic mean of 13.9."]}, "run_times": {"this_property": ["r²SCAN single point with band energies, 119 runs (24 atoms, 270 k-points, spin-polarised): from 28 s (bands at 50 k-points) to 5.1 min (bands at 226 k-points) on 16 vCPUs, summing to 4.7 h.", "BoltzTraP2, band interpolation and Boltzmann transport, 5 runs (24 atoms, 42 bands): from 5 s (50 irreducible k-points) to 30 s (1,998 irreducible k-points) on 4 vCPUs (Intel Xeon), summing to 61 s.", "BoltzTraP2, band interpolation and Boltzmann transport, 2 runs (24 atoms, 42 bands): 2.3 min (5,421 irreducible k-points) and 15 min (15,096 irreducible k-points) on 32 vCPUs.", "Together these used 84 vCPU-hours."]}}